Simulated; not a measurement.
{"series": "Cu adatoms on Pt(111), with a quarter monolayer of an adsorbate", "what_changes": "the adsorbate", "about": "These values are gathered from the members' own records, and the series may have further members that aren't given here. A pair of members is compared in the methods that have both. The methods disagree on it if two put it in opposite orders, each by more than any stated margin, and it's otherwise too close to tell if one is within that margin. Signs are counted likewise. A percentage is null where the mean size is within the margin. Agreement between methods doesn't show that they're right.", "quantities": [{"quantity": "barrier for hopping, in the easiest direction, in eV", "methods_and_checks": [{"for": ["none"], "about": "Plane-wave PAW in the DFT code. Sites and paths were searched on a learned potential that was corrected to each member's first method, and were converged in every semilocal one, while any hybrid's values are single points. A barrier for hopping is the highest saddle on the lowest route that was found from the adatom's lowest site to a copy of it, less that site's energy. On flat faces, mostly of metals, r²SCAN+rVV10's barriers have a median error of 26% against 87 measurements, which misses our mark of 20%."}, {"for": ["C", "N", "O", "S", "Cl", "I"], "about": "Plane-wave PAW in the DFT code. Sites and paths were searched on a learned potential that was corrected to each member's first method, and were converged in every semilocal one, while any hybrid's values are single points. A barrier for hopping is the highest saddle on the lowest route that was found from the adatom's lowest site to a copy of it, less that site's energy. On flat faces, mostly of metals, r²SCAN+rVV10's barriers have a median error of 26% against 87 measurements, which misses our mark of 20%. No strained, capped, alloyed or partly covered metal was among them."}], "members": [{"member": "none", "note": "Its own record lists a doubt.", "r²SCAN+rVV10": 0.197, "PBEsol": 0.194, "RPBE": 0.165}, {"member": "C", "note": "Its own record lists a doubt.", "r²SCAN+rVV10": 0.498, "PBEsol": 0.578, "RPBE": 0.368}, {"member": "N", "note": "Its own record lists a doubt.", "r²SCAN+rVV10": 0.322, "PBEsol": 0.328, "RPBE": 0.188}, {"member": "O", "note": "Its own record lists a doubt.", "r²SCAN+rVV10": 0.246, "PBEsol": 0.252, "RPBE": 0.26}, {"member": "S", "note": "Its own record lists a doubt.", "r²SCAN+rVV10": 0.31, "PBEsol": 0.326, "RPBE": 0.24}, {"member": "Cl", "note": "Its own record lists a doubt. In RPBE its slab has a lower, reconstructed top layer, from which any adsorption energy counts.", "PBEsol": 0.674, "r²SCAN+rVV10": 0.64, "RPBE": 0.439}, {"member": "I", "note": "Its own record lists a doubt.", "PBEsol": 0.307}], "agreement": {"margin": 0.02, "all methods": {"on_each_member's_sign": {"agree": 6, "disagree": 0}, "on_each_pair's_order": {"agree": 12, "disagree": 1, "too_close_to_tell": 2}}, "r²SCAN+rVV10 against PBEsol": {"on_each_member's_sign": {"agree": 6, "disagree": 0}, "on_each_pair's_order": {"agree": 14, "disagree": 0, "too_close_to_tell": 1}, "mean_difference": -0.0232, "mean_absolute_difference_as_percent_of_the_mean_size": 6.2, "mean_absolute_difference_in_changes_between_members_as_percent_of_their_mean_size": 15.1}, "RPBE against PBEsol": {"on_each_member's_sign": {"agree": 6, "disagree": 0}, "on_each_pair's_order": {"agree": 12, "disagree": 1, "too_close_to_tell": 2}, "mean_difference": -0.115, "mean_absolute_difference_as_percent_of_the_mean_size": 30.1, "mean_absolute_difference_in_changes_between_members_as_percent_of_their_mean_size": 53.6}}}, {"quantity": "adsorption energy, in eV", "methods_and_checks": ["Plane-wave PAW in the DFT code. Sites and paths were searched on a learned potential that was corrected to each member's first method, and were converged in every semilocal one, while any hybrid's values are single points. An adsorption energy is from the clean slab and the free atom, and is negative where the atom binds. Against 26 measured adsorption energies of metal atoms, nearly all on metals, r²SCAN+rVV10's median error is 26% (0.53 eV; always guessing the measured median gives 15%), and it binds too strongly in 21. That misses our mark of 10%."], "members": [{"member": "none", "note": "Its own record lists a doubt.", "r²SCAN+rVV10": -3.73, "PBEsol": -3.6, "RPBE": -2.788}, {"member": "C", "note": "Its own record lists a doubt.", "r²SCAN+rVV10": -3.548, "PBEsol": -3.484, "RPBE": -2.561}, {"member": "N", "note": "Its own record lists a doubt.", "r²SCAN+rVV10": -3.356, "PBEsol": -3.219, "RPBE": -2.317}, {"member": "O", "note": "Its own record lists a doubt.", "r²SCAN+rVV10": -3.221, "PBEsol": -3.082, "RPBE": -2.287}, {"member": "S", "note": "Its own record lists a doubt.", "r²SCAN+rVV10": -3.168, "PBEsol": -3.077, "RPBE": -2.178}, {"member": "Cl", "note": "Its own record lists a doubt. In RPBE its slab has a lower, reconstructed top layer, from which any adsorption energy counts.", "PBEsol": -4.712, "r²SCAN+rVV10": -4.895, "RPBE": -3.824}, {"member": "I", "note": "Its own record lists a doubt.", "PBEsol": -3.873, "r²SCAN+rVV10": -4.037, "RPBE": -3.075}], "agreement": {"margin": 0.02, "all methods": {"on_each_member's_sign": {"agree": 7, "disagree": 0}, "on_each_pair's_order": {"agree": 20, "disagree": 0, "too_close_to_tell": 1}}, "PBEsol against r²SCAN+rVV10": {"on_each_member's_sign": {"agree": 7, "disagree": 0}, "on_each_pair's_order": {"agree": 20, "disagree": 0, "too_close_to_tell": 1}, "mean_difference": 0.13, "mean_absolute_difference_as_percent_of_the_mean_size": 3.5, "mean_absolute_difference_in_changes_between_members_as_percent_of_their_mean_size": 7.1}, "RPBE against r²SCAN+rVV10": {"on_each_member's_sign": {"agree": 7, "disagree": 0}, "on_each_pair's_order": {"agree": 21, "disagree": 0}, "mean_difference": 0.989, "mean_absolute_difference_as_percent_of_the_mean_size": 26.7, "mean_absolute_difference_in_changes_between_members_as_percent_of_their_mean_size": 8.8}}}]}